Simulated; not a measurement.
{"formula": "BaSe2O5", "space_group": "C2/c", "property": "spin–orbit splittings at the band edges", "method": {"name": "r²SCAN with spin–orbit coupling", "program": "dft", "known_error": "In our tests on 11 semiconductors with no atom heavier than tellurium, r²SCAN's split-off energies were typically 5% under the measured ones (in Carrier and Wei, arXiv:cond-mat/0403409), while its gaps are usually too narrow, and its spin splittings have had only one test against measurement (Sakano et al., arXiv:1205.3005)."}, "notes": ["The bands, and so the gap, were made self-consistent with spin–orbit coupling, with no atom moved.", "The crystal has an inversion, which with time reversal keeps every level twofold, so no band's spins are split.", "Coordinates of k are in the reciprocal axes of the conventional cell.", "The remaining notes are on the crystal's structure and ground state.", "The gap in r²SCAN+rVV10 is typically 20 to 30% too narrow, by our tests."], "caution": "The crystal's structure or ground state is in some doubt; see the notes after the results.", "structure": {"cell": {"a": 15.068, "b": 4.818, "c": 9.208, "beta": 129.17}, "sites": [["Ba", "4a", 0, 0, 0], ["Se", "8f", 0.1468, 0.4893, 0.3687], ["O", "4e", 0, 0.635, 0.25], ["O", "8f", 0.1279, 0.1516, 0.386], ["O", "8f", 0.1386, 0.5026, 0.1802]], "relaxed_in": "r²SCAN+rVV10", "starting_structure": "a calculated one from the Open Quantum Materials Database"}, "values": {"r²SCAN_gap_without_the_coupling_eV": 3.43, "r²SCAN_gap_with_the_coupling_eV": 3.43, "valence_top_at": "near k = (0, 0.57, 0)", "conduction_bottom_at": "near k = (0, 0.3, 0)", "valence_spin_splitting_meV": 0, "valence_spin_splitting_coefficient_α_eV_Å": 0, "conduction_spin_splitting_meV": 0, "conduction_spin_splitting_coefficient_α_eV_Å": 0}, "ground_state": {"method": "r²SCAN+rVV10", "program": "dft", "energy_above_hull_meV_per_atom": 50, "magnetic_order": "none"}, "notes_on_the_results": {"notes": ["Without the coupling, neither edge is a threefold level that lies clear of the other bands, so no split-off energy is given.", "The remaining notes are on the crystal's structure and ground state.", "The crystal lies 50 meV per atom above another structure of this formula, one from the Materials Project in space group P2_1/c."]}, "run_times": {"this_property": ["r²SCAN single point (16 atoms, 45 k-points): 12 s on 4 vCPUs (AMD EPYC).", "r²SCAN single point (16 atoms, 160 k-points): 9 s on 16 vCPUs (AMD EPYC).", "r²SCAN single point with band energies, 2 runs (16 atoms, 45 k-points): 10 s (bands at 66 k-points) and 11 s (bands at 102 k-points) on 16 vCPUs (AMD EPYC).", "r²SCAN single point with band energies (16 atoms, 45 k-points, bands at 17 k-points): 14 s on 4 vCPUs (AMD EPYC).", "r²SCAN+SOC single point with band energies (16 atoms, 45 k-points, with a search for the band edges over many further k-points): 16 s on 16 vCPUs (AMD EPYC).", "Together these used 14 vCPU-minutes."]}}